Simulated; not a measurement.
{"material": "CdS/InAs₀.₂₅P₀.₇₅ on Hg₀.₁₈₇₅Cd₀.₈₁₂₅S(110)", "family": "junctions between semiconductors of different families", "design": {"substrate": "Hg0.1875Cd0.8125S", "face": "110", "first": "CdS", "second": "InAs0.25P0.75"}, "junction": "CdS/InAs₀.₂₅P₀.₇₅ on Hg₀.₁₈₇₅Cd₀.₈₁₂₅S(110)", "substrate": "Hg0.1875Cd0.8125S", "face": "110", "method": "VASP. Each layer is strained to the substrate's lattice and relaxed in r²SCAN+rVV10. Its band edges are HSE06's, plus the shift that spin–orbit coupling gives the valence edge in r²SCAN. A superlattice of the two, relaxed in r²SCAN, lines them up. An alloy's conduction edge is the centre of its lowest unfolded valley. Its valence edge comes from the centre of its cell's three top levels, split again by the standard three-band formula, with its parents' calculated splitting under this strain and the cell's own strength of spin–orbit coupling.", "check_against_measurements": {"summary": "Against 14 measured junctions between families, the barrier for holes missed by 0.38 eV on average and by up to 0.75. Ten have germanium or its tin alloy as one side, six of them from one laboratory, and all ten steps came out too large in size. Only two join a III–V to a II–VI, and both came out about 0.2 eV too small. The other two, with silicon and copper chloride, came out 0.6 eV too small, and silicon-rich layers were left out of these rules after that was seen. Ten were measured on (001), where the offset depends on the interface's make-up, and all were calculated on (110). Barriers for electrons missed by 0.34 on average, their changes were no better than predicting none, and the gaps weren't scored.", "properties": {"barrier for holes": {"bar": "missed, with values 0.38 eV off on average against a bar of 0.34, though its error in a change is 0.17 where predicting no change has 0.49", "least_change_taken_as_resolved": "0.65 eV"}}, "failed": {"barrier for electrons": "an error in a change of 0.34 eV, against a bar of 0.17 and 0.33 for predicting no change"}}, "limits": "The atoms are at rest and the interfaces abrupt. Each layer is taken as coherent and uniform, whether or not it could be grown so. This method's gaps are mostly too small, by up to about 0.3 eV in cubic III–V compounds, 0.5 in cubic II–VI ones and 0.9 in ZnO, so it can close a narrow gap that is really open. Real interfaces between families mix and dope each other, which is left out. Against the centre of the top levels in cells of 256 atoms, in r²SCAN without spin–orbit coupling, an alloy's valence edge was mostly within 0.04 eV, but up to 0.12 too low in alloys of very unlike anions, whose highest, partly localised level lay up to 0.18 above it. The small cell also mixes the valleys, so the conduction edge can lie 0.3 eV above the cell's lowest level, and is then uncertain by about 0.1.", "definition": "A barrier is the step in energy that a carrier meets in passing from the first layer into the second, as the mean of the superlattice's two interfaces. For electrons it is the second layer's conduction edge less the first's, and for holes the first layer's valence edge less the second's.", "barriers_eV": {"HSE06": {"electrons": 0.143, "holes": -1.096}, "HSE06 with spin–orbit coupling": {"electrons": 0.143, "holes": -1.125}}, "alignment_as_calculated": "of type II, with electrons in the first layer and holes in the second, whose edges lie 0.98 eV apart, though its smaller barrier is near enough to zero for the method's error to change the type", "first_layer": {"material": "CdS", "cell": "four atoms", "unstrained_a_by_Vegards_law_A": 5.863, "mean_strain_in_plane_percent": 0.14, "strain_along_growth_axis_percent": -0.08, "mean_tensile_stress_in_plane_GPa": 0.2, "mean_bond_lengths_A": {"Cd–S": 2.54}, "band_gap_eV": {"HSE06": 2.113, "HSE06 with spin–orbit coupling": 2.102}, "HSE06_valleys_above_conduction_edge_eV": {"Γ": [0.0], "L": [1.95, 1.95, 1.96, 1.96], "X": [2.35, 2.35, 2.35], "Δ": [2.46, 2.46, 2.46]}, "r2SCAN_splitting_of_top_two_valence_bands_eV": 0.005, "structure_before_relaxing": {"cell_A": [[4.151, 0.0, 0.0], [0.0, 5.871, 0.0], [0.0, 0.0, 4.142]], "symbols": ["Cd", "S", "Cd", "S"], "positions_A": [[0.0, 0.0, 1.036], [0.0, 1.468, 3.107], [2.076, 2.936, 3.107], [2.076, 4.403, 1.036]]}, "structure_after_relaxing": {"cell_A": [[4.151, 0.0, 0.0], [0.0, 5.871, 0.0], [0.0, 0.0, 4.142]], "symbols": ["Cd", "S", "Cd", "S"], "positions_A": [[0.0, 0.0, 1.036], [0.0, 1.468, 3.107], [2.076, 2.936, 3.107], [2.076, 4.403, 1.036]]}}, "second_layer": {"material": "InAs0.25P0.75", "cell": "one special quasirandom structure of 32 atoms", "unstrained_a_by_Vegards_law_A": 5.935, "mean_strain_in_plane_percent": -1.08, "strain_along_growth_axis_percent": 0.75, "mean_tensile_stress_in_plane_GPa": -1.4, "mean_bond_lengths_A": {"In–As": 2.605, "In–P": 2.543}, "band_gap_eV": {"HSE06": 1.16, "HSE06 with spin–orbit coupling": 1.12}, "HSE06_valleys_above_conduction_edge_eV": {"Γ": [0.0], "L": [0.94, 0.94, 0.77, 0.77], "X": [1.07, 1.07, 0.98], "Δ": [1.13, 1.14, 1.05]}, "splitting_of_top_two_valence_bands_from_its_parents_under_this_strain_eV": 0.061, "small_cells_own_highest_level_above_the_valence_edge_eV": -0.01, "structure_before_relaxing": {"cell_A": [[8.303, 0.0, 0.0], [0.0, 11.742, 0.0], [0.0, 0.0, 8.448]], "symbols": ["In", "As", "In", "As", "In", "P", "In", "P", "In", "P", "In", "As", "In", "P", "In", "As", "In", "P", "In", "P", "In", "P", "In", "P", "In", "P", "In", "P", "In", "P", "In", "P"], "positions_A": [[0.0, 0.0, 1.056], [0.0, 1.468, 3.168], [2.076, 2.936, 3.168], [2.076, 4.403, 1.056], [0.0, 0.0, 5.28], [0.0, 1.468, 7.392], [2.076, 2.936, 7.392], [2.076, 4.403, 5.28], [0.0, 5.871, 1.056], [0.0, 7.339, 3.168], [2.076, 8.806, 3.168], [2.076, 10.274, 1.056], [0.0, 5.871, 5.28], [0.0, 7.339, 7.392], [2.076, 8.806, 7.392], [2.076, 10.274, 5.28], [4.151, 0.0, 1.056], [4.151, 1.468, 3.168], [6.227, 2.936, 3.168], [6.227, 4.403, 1.056], [4.151, 0.0, 5.28], [4.151, 1.468, 7.392], [6.227, 2.936, 7.392], [6.227, 4.403, 5.28], [4.151, 5.871, 1.056], [4.151, 7.339, 3.168], [6.227, 8.806, 3.168], [6.227, 10.274, 1.056], [4.151, 5.871, 5.28], [4.151, 7.339, 7.392], [6.227, 8.806, 7.392], [6.227, 10.274, 5.28]]}, "structure_after_relaxing": {"cell_A": [[8.303, 0.0, 0.0], [0.0, 11.742, 0.0], [0.0, 0.0, 8.456]], "symbols": ["In", "As", "In", "As", "In", "P", "In", "P", "In", "P", "In", "As", "In", "P", "In", "As", "In", "P", "In", "P", "In", "P", "In", "P", "In", "P", "In", "P", "In", "P", "In", "P"], "positions_A": [[-0.044, 0.007, 1.013], [-0.019, 1.47, 3.177], [2.119, 2.948, 3.214], [2.081, 4.405, 1.048], [-0.05, -0.002, 5.328], [-0.022, 1.477, 7.392], [2.078, 2.91, 7.357], [2.082, 4.411, 5.295], [-0.048, 5.905, 1.058], [-0.025, 7.317, 3.18], [2.075, 8.741, 3.171], [2.085, 10.257, 1.051], [-0.008, 5.868, 5.285], [-0.026, 7.317, 7.391], [2.08, 8.731, 7.4], [2.085, 10.256, 5.291], [4.196, 0.045, 1.055], [4.175, 1.469, 3.177], [6.188, 3.004, 3.173], [6.221, 4.404, 1.048], [4.202, 0.035, 5.287], [4.173, 1.472, 7.393], [6.224, 2.967, 7.397], [6.221, 4.407, 5.294], [4.198, 5.915, 1.052], [4.176, 7.318, 3.18], [6.227, 8.825, 3.177], [6.217, 10.25, 1.051], [4.16, 5.878, 5.291], [4.175, 7.317, 7.391], [6.221, 8.815, 7.394], [6.217, 10.249, 5.292]]}}, "superlattice_before_relaxing": {"cell_A": [[8.303, 0.0, 0.0], [0.0, 11.742, 0.0], [0.0, 0.0, 33.482]], "symbols": ["Cd", "S", "Cd", "S", "Cd", "S", "Cd", "S", "Cd", "S", "Cd", "S", "Cd", "S", "Cd", "S", "Cd", "S", "Cd", "S", "Cd", "S", "Cd", "S", "Cd", "S", "Cd", "S", "Cd", "S", "Cd", "S", "Cd", "S", "Cd", "S", "Cd", "S", "Cd", "S", "Cd", "S", "Cd", "S", "Cd", "S", "Cd", "S", "Cd", "S", "Cd", "S", "Cd", "S", "Cd", "S", "Cd", "S", "Cd", "S", "Cd", "S", "Cd", "S", "In", "As", "In", "As", "In", "P", "In", "P", "In", "P", "In", "As", "In", "P", "In", "As", "In", "P", "In", "P", "In", "P", "In", "P", "In", "P", "In", "P", "In", "P", "In", "P", "In", "As", "In", "As", "In", "P", "In", "P", "In", "P", "In", "As", "In", "P", "In", "As", "In", "P", "In", "P", "In", "P", "In", "P", "In", "P", "In", "P", "In", "P", "In", "P"], "positions_A": [[0.0, 0.0, 1.036], [0.0, 1.468, 3.107], [2.076, 2.936, 3.107], [2.076, 4.403, 1.036], [0.0, 0.0, 5.178], [0.0, 1.468, 7.249], [2.076, 2.936, 7.249], [2.076, 4.403, 5.178], [0.0, 0.0, 9.32], [0.0, 1.468, 11.392], [2.076, 2.936, 11.392], [2.076, 4.403, 9.32], [0.0, 0.0, 13.463], [0.0, 1.468, 15.534], [2.076, 2.936, 15.534], [2.076, 4.403, 13.463], [0.0, 5.871, 1.036], [0.0, 7.339, 3.107], [2.076, 8.806, 3.107], [2.076, 10.274, 1.036], [0.0, 5.871, 5.178], [0.0, 7.339, 7.249], [2.076, 8.806, 7.249], [2.076, 10.274, 5.178], [0.0, 5.871, 9.32], [0.0, 7.339, 11.392], [2.076, 8.806, 11.392], [2.076, 10.274, 9.32], [0.0, 5.871, 13.463], [0.0, 7.339, 15.534], [2.076, 8.806, 15.534], [2.076, 10.274, 13.463], [4.151, 0.0, 1.036], [4.151, 1.468, 3.107], [6.227, 2.936, 3.107], [6.227, 4.403, 1.036], [4.151, 0.0, 5.178], [4.151, 1.468, 7.249], [6.227, 2.936, 7.249], [6.227, 4.403, 5.178], [4.151, 0.0, 9.32], [4.151, 1.468, 11.392], [6.227, 2.936, 11.392], [6.227, 4.403, 9.32], [4.151, 0.0, 13.463], [4.151, 1.468, 15.534], [6.227, 2.936, 15.534], [6.227, 4.403, 13.463], [4.151, 5.871, 1.036], [4.151, 7.339, 3.107], [6.227, 8.806, 3.107], [6.227, 10.274, 1.036], [4.151, 5.871, 5.178], [4.151, 7.339, 7.249], [6.227, 8.806, 7.249], [6.227, 10.274, 5.178], [4.151, 5.871, 9.32], [4.151, 7.339, 11.392], [6.227, 8.806, 11.392], [6.227, 10.274, 9.32], [4.151, 5.871, 13.463], [4.151, 7.339, 15.534], [6.227, 8.806, 15.534], [6.227, 10.274, 13.463], [8.259, 0.007, 17.583], [8.284, 1.47, 19.746], [2.119, 2.948, 19.784], [2.081, 4.405, 17.618], [8.252, 11.74, 21.897], [8.281, 1.477, 23.962], [2.078, 2.91, 23.926], [2.082, 4.411, 21.864], [8.255, 5.905, 17.627], [8.278, 7.317, 19.75], [2.075, 8.741, 19.74], [2.085, 10.257, 17.62], [8.294, 5.868, 21.855], [8.277, 7.317, 23.96], [2.08, 8.731, 23.969], [2.085, 10.256, 21.861], [4.196, 0.045, 17.624], [4.175, 1.469, 19.747], [6.188, 3.004, 19.743], [6.221, 4.404, 17.618], [4.202, 0.035, 21.857], [4.173, 1.472, 23.962], [6.224, 2.967, 23.966], [6.221, 4.407, 21.863], [4.198, 5.915, 17.622], [4.176, 7.318, 19.75], [6.227, 8.825, 19.746], [6.217, 10.25, 17.62], [4.16, 5.878, 21.861], [4.175, 7.317, 23.961], [6.221, 8.815, 23.963], [6.217, 10.249, 21.861], [8.259, 0.007, 26.039], [8.284, 1.47, 28.203], [2.119, 2.948, 28.24], [2.081, 4.405, 26.074], [8.252, 11.74, 30.354], [8.281, 1.477, 32.418], [2.078, 2.91, 32.383], [2.082, 4.411, 30.321], [8.255, 5.905, 26.084], [8.278, 7.317, 28.206], [2.075, 8.741, 28.197], [2.085, 10.257, 26.077], [8.294, 5.868, 30.311], [8.277, 7.317, 32.417], [2.08, 8.731, 32.426], [2.085, 10.256, 30.317], [4.196, 0.045, 26.081], [4.175, 1.469, 28.203], [6.188, 3.004, 28.199], [6.221, 4.404, 26.074], [4.202, 0.035, 30.313], [4.173, 1.472, 32.419], [6.224, 2.967, 32.423], [6.221, 4.407, 30.32], [4.198, 5.915, 26.078], [4.176, 7.318, 28.206], [6.227, 8.825, 28.203], [6.217, 10.25, 26.077], [4.16, 5.878, 30.317], [4.175, 7.317, 32.417], [6.221, 8.815, 32.42], [6.217, 10.249, 30.318]]}, "superlattice_after_relaxing": {"cell_A": [[8.303, 0.0, 0.0], [0.0, 11.742, 0.0], [0.0, 0.0, 33.482]], "symbols": ["Cd", "S", "Cd", "S", "Cd", "S", "Cd", "S", "Cd", "S", "Cd", "S", "Cd", "S", "Cd", "S", "Cd", "S", "Cd", "S", "Cd", "S", "Cd", "S", "Cd", "S", "Cd", "S", "Cd", "S", "Cd", "S", "Cd", "S", "Cd", "S", "Cd", "S", "Cd", "S", "Cd", "S", "Cd", "S", "Cd", "S", "Cd", "S", "Cd", "S", "Cd", "S", "Cd", "S", "Cd", "S", "Cd", "S", "Cd", "S", "Cd", "S", "Cd", "S", "In", "As", "In", "As", "In", "P", "In", "P", "In", "P", "In", "As", "In", "P", "In", "As", "In", "P", "In", "P", "In", "P", "In", "P", "In", "P", "In", "P", "In", "P", "In", "P", "In", "As", "In", "As", "In", "P", "In", "P", "In", "P", "In", "As", "In", "P", "In", "As", "In", "P", "In", "P", "In", "P", "In", "P", "In", "P", "In", "P", "In", "P", "In", "P"], "positions_A": [[0.003, -0.012, 0.956], [0.001, 1.357, 3.109], [2.076, 2.819, 3.083], [2.074, 4.318, 1.009], [-0.001, -0.106, 5.178], [-0.001, 1.372, 7.243], [2.076, 2.838, 7.225], [2.076, 4.301, 5.147], [-0.002, -0.099, 9.313], [0.0, 1.367, 11.388], [2.076, 2.832, 11.363], [2.076, 4.307, 9.297], [-0.006, -0.115, 13.449], [-0.025, 1.384, 15.521], [2.076, 2.871, 15.551], [2.074, 4.293, 13.435], [-0.0, 5.846, 0.953], [-0.001, 7.231, 3.098], [2.076, 8.693, 3.101], [2.076, 10.199, 1.036], [-0.001, 5.768, 5.171], [-0.002, 7.239, 7.243], [2.076, 8.704, 7.23], [2.076, 10.174, 5.16], [-0.002, 5.773, 9.319], [-0.0, 7.232, 11.402], [2.076, 8.698, 11.355], [2.076, 10.179, 9.296], [-0.005, 5.754, 13.472], [-0.026, 7.26, 15.544], [2.078, 8.739, 15.512], [2.076, 10.174, 13.413], [4.149, -0.012, 0.934], [4.15, 1.354, 3.094], [6.227, 2.813, 3.09], [6.229, 4.32, 1.023], [4.152, -0.103, 5.171], [4.152, 1.37, 7.242], [6.226, 2.839, 7.231], [6.227, 4.299, 5.151], [4.152, -0.097, 9.319], [4.151, 1.364, 11.401], [6.226, 2.829, 11.374], [6.227, 4.304, 9.307], [4.157, -0.114, 13.471], [4.176, 1.384, 15.552], [6.227, 2.943, 15.616], [6.229, 4.287, 13.448], [4.153, 5.837, 0.966], [4.152, 7.231, 3.103], [6.227, 8.696, 3.077], [6.228, 10.2, 1.0], [4.152, 5.767, 5.174], [4.153, 7.24, 7.243], [6.227, 8.709, 7.229], [6.226, 10.17, 5.148], [4.153, 5.772, 9.317], [4.151, 7.232, 11.397], [6.226, 8.698, 11.376], [6.226, 10.173, 9.307], [4.157, 5.746, 13.46], [4.177, 7.261, 15.521], [6.224, 8.817, 15.612], [6.227, 10.164, 13.448], [8.267, 0.018, 17.669], [8.286, 1.587, 19.749], [2.119, 3.071, 19.8], [2.083, 4.459, 17.602], [8.254, 11.849, 21.901], [8.281, 1.581, 23.97], [2.078, 3.016, 23.948], [2.081, 4.517, 21.889], [8.264, 5.928, 17.72], [8.28, 7.431, 19.767], [2.074, 8.86, 19.739], [2.089, 10.3, 17.576], [8.296, 5.976, 21.868], [8.279, 7.425, 23.971], [2.08, 8.84, 23.986], [2.085, 10.361, 21.873], [4.186, 0.061, 17.732], [4.174, 1.588, 19.766], [6.19, 3.125, 19.759], [6.218, 4.476, 17.62], [4.2, 0.142, 21.868], [4.172, 1.578, 23.972], [6.224, 3.072, 23.985], [6.222, 4.514, 21.886], [4.188, 5.949, 17.702], [4.173, 7.433, 19.763], [6.227, 8.938, 19.776], [6.214, 10.315, 17.644], [4.159, 5.985, 21.871], [4.174, 7.423, 23.971], [6.22, 8.92, 23.985], [6.218, 10.357, 21.889], [8.261, 0.112, 26.045], [8.282, 1.567, 28.211], [2.117, 3.047, 28.262], [2.08, 4.506, 26.097], [8.256, 11.851, 30.372], [8.297, 1.542, 32.453], [2.076, 2.962, 32.339], [2.083, 4.524, 30.336], [8.257, 6.009, 26.087], [8.276, 7.425, 28.202], [2.074, 8.847, 28.226], [2.085, 10.36, 26.1], [8.299, 5.985, 30.307], [8.294, 7.374, 32.43], [2.08, 8.782, 32.414], [2.087, 10.364, 30.352], [4.193, 0.149, 26.085], [4.178, 1.574, 28.2], [6.192, 3.112, 28.214], [6.221, 4.51, 26.09], [4.199, 0.149, 30.308], [4.157, 1.539, 32.424], [6.226, 2.972, 32.35], [6.221, 4.522, 30.334], [4.195, 6.018, 26.086], [4.177, 7.426, 28.207], [6.228, 8.936, 28.216], [6.217, 10.359, 26.092], [4.156, 6.0, 30.323], [4.161, 7.371, 32.451], [6.223, 8.811, 32.352], [6.216, 10.356, 30.335]]}, "run_times": ["r²SCAN+rVV10 relaxation of a strained layer in VASP, 2 runs (4 to 32 atoms): 53 to 1,224 s each on 16 vCPUs (AMD EPYC, Intel Xeon).", "r²SCAN and HSE06 levels of a strained layer in VASP, 2 runs (4 to 32 atoms): 124 to 1,936 s each on 16 vCPUs (AMD EPYC).", "r²SCAN levels of a strained layer, without and with spin–orbit coupling, in VASP, 2 runs (4 to 32 atoms): 45 to 710 s each on 16 vCPUs (AMD EPYC).", "r²SCAN relaxation of the superlattice in VASP (128 atoms): 2,775 s on 60 vCPUs (AMD EPYC)."]}